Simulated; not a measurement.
{"series": "Ions by the loss of Cl from MFCl, in the gas", "what_changes": "the central atom, M", "about": "These values are gathered from the members' own records, and the series may have further members that aren't given here. A pair of members is compared in the methods that have both. The methods disagree on it if two put it in opposite orders, each by more than any stated margin, and it's otherwise too close to tell if one is within that margin. Signs are counted likewise. A percentage is null where the mean size is within the margin. Agreement between methods doesn't show that they're right.", "quantities": [{"quantity": "the threshold at 0 K of dissociative attachment, with the electron on what is lost, in eV", "methods_and_checks": ["A threshold is the least energy that an electron has to bring for the parts at rest, with no barrier or resonance calculated, and a negative one means that the step gives out energy. Single points in PySCF, in a triple-zeta basis with diffuse functions (quadruple zeta for CCSD(T)), on ωB97X-D3(BJ) structures, with a shared spin–orbit shift and, unless the value is vertical, zero-point energy. A member may never have been made. Each ion has the lowest form that any start reached. Other isomers weren't searched for, and may lie lower. Thresholds of attachment aren't checked against measurements."], "members": [{"member": "e⁻ + MgFCl → MgF + Cl⁻", "ωB97M-V": 1.21, "PBE0-D3(BJ)": 1.08, "r²SCAN-D4": 1.1, "B2GP-PLYP-D3(BJ)": 1.15, "CCSD(T)": 1.21}, {"member": "e⁻ + TiFCl → TiF + Cl⁻", "ωB97M-V": 1.38, "PBE0-D3(BJ)": 1.37, "r²SCAN-D4": 1.41, "B2GP-PLYP-D3(BJ)": 1.49, "CCSD(T)": 1.56}, {"member": "e⁻ + ZrFCl → ZrF + Cl⁻", "note": "The methods disagree on the spin of ZrF: the quartet is lower in PBE0-D3(BJ) and r²SCAN-D4, by up to 0.18 eV. The relaxed ZrF is taken as the doublet in every method. In the reference determinant of B2GP-PLYP-D3(BJ), ZrF is a mixture of spins (⟨S²⟩ is 0.92, against 0.75 for a pure doublet), which makes B2GP-PLYP-D3(BJ) less sure.", "ωB97M-V": 1.53, "PBE0-D3(BJ)": 1.87, "r²SCAN-D4": 1.78, "B2GP-PLYP-D3(BJ)": 1.7, "CCSD(T)": 1.48}, {"member": "e⁻ + HfFCl → HfF + Cl⁻", "note": "In the reference determinant of CCSD(T), HfFCl is a mixture of spins (⟨S²⟩ is 0.48, against 0.00 for a pure singlet), which makes CCSD(T) less sure.", "ωB97M-V": 1.43, "PBE0-D3(BJ)": 1.52, "r²SCAN-D4": 1.63, "B2GP-PLYP-D3(BJ)": 1.55, "CCSD(T)": 1.45}, {"member": "e⁻ + NbFCl → NbF + Cl⁻", "ωB97M-V": 1.51, "PBE0-D3(BJ)": 1.53, "r²SCAN-D4": 1.52, "B2GP-PLYP-D3(BJ)": 1.7, "CCSD(T)": 1.67}, {"member": "e⁻ + TaFCl → TaF + Cl⁻", "note": "The doublet of TaFCl lies too close to its quartet to be sure of its spin. In the reference determinant of CCSD(T), TaF is a mixture of spins (⟨S²⟩ is 2.16, against 2.00 for a pure triplet), which makes CCSD(T) and B2GP-PLYP-D3(BJ) less sure.", "ωB97M-V": 1.23, "PBE0-D3(BJ)": 1.65, "r²SCAN-D4": 1.83, "B2GP-PLYP-D3(BJ)": 1.54, "CCSD(T)": 1.33}, {"member": "e⁻ + MoFCl → MoF + Cl⁻", "ωB97M-V": 0.51, "PBE0-D3(BJ)": 0.52, "r²SCAN-D4": 0.5, "B2GP-PLYP-D3(BJ)": 0.6, "CCSD(T)": 0.53}, {"member": "e⁻ + WFCl → WF + Cl⁻", "note": "The methods disagree on the spin of WFCl: the quintet is lower in PBE0-D3(BJ) and r²SCAN-D4, by up to 0.44 eV. The relaxed WFCl is taken as the triplet in every method. The methods disagree on the spin of WFCl: the singlet is lower in r²SCAN-D4, by up to 0.13 eV. The relaxed WFCl is taken as the triplet in every method. Its own record has more doubts.", "ωB97M-V": 1.48, "PBE0-D3(BJ)": 1.05, "r²SCAN-D4": 0.91, "B2GP-PLYP-D3(BJ)": 1.5, "CCSD(T)": 1.3}, {"member": "e⁻ + RuFCl → RuF + Cl⁻", "ωB97M-V": 0.52, "PBE0-D3(BJ)": 0.79, "r²SCAN-D4": 0.93, "B2GP-PLYP-D3(BJ)": 0.73, "CCSD(T)": 0.84}, {"member": "e⁻ + CoFCl → CoF + Cl⁻", "note": "The methods disagree on the spin of CoF: the quintet is lower in B2GP-PLYP-D3(BJ), by up to 0.10 eV. The relaxed CoF is taken as the triplet in every method. In ωB97M-V, CoF is a mixture of spins (⟨S²⟩ is 2.34, against 2.00 for a pure triplet), and no energy is corrected for that.", "ωB97M-V": 0.67, "PBE0-D3(BJ)": 0.85, "r²SCAN-D4": 0.76, "B2GP-PLYP-D3(BJ)": 0.95, "CCSD(T)": 0.92}, {"member": "e⁻ + RhFCl → RhF + Cl⁻", "note": "In r²SCAN-D4, RhF slid away from the electronic state that it started in.", "ωB97M-V": -0.17, "PBE0-D3(BJ)": 0.1, "r²SCAN-D4": 0.19, "B2GP-PLYP-D3(BJ)": -0.04, "CCSD(T)": 0.04}, {"member": "e⁻ + IrFCl → IrF + Cl⁻", "note": "The spin–orbit shift, which is only rough for a transition metal's ions, is 0.35 eV for this value.", "ωB97M-V": 0.47, "PBE0-D3(BJ)": 0.63, "r²SCAN-D4": 0.7, "B2GP-PLYP-D3(BJ)": 0.55, "CCSD(T)": 0.59}, {"member": "e⁻ + NiFCl → NiF + Cl⁻", "note": "In r²SCAN-D4, NiF slid away from the electronic state that it started in.", "ωB97M-V": 0.54, "PBE0-D3(BJ)": 0.77, "r²SCAN-D4": 0.95, "B2GP-PLYP-D3(BJ)": 0.21, "CCSD(T)": 0.67}, {"member": "e⁻ + CuFCl → CuF + Cl⁻", "note": "In r²SCAN-D4, CuFCl slid away from the electronic state that it started in.", "ωB97M-V": -0.7, "PBE0-D3(BJ)": -0.49, "r²SCAN-D4": -0.19, "B2GP-PLYP-D3(BJ)": -1.15, "CCSD(T)": -0.69}, {"member": "e⁻ + ZnFCl → ZnF + Cl⁻", "ωB97M-V": 0.81, "PBE0-D3(BJ)": 0.79, "r²SCAN-D4": 0.78, "B2GP-PLYP-D3(BJ)": 0.78, "CCSD(T)": 0.92}, {"member": "e⁻ + BFCl → BF + Cl⁻", "ωB97M-V": -0.83, "PBE0-D3(BJ)": -0.36, "r²SCAN-D4": -0.27, "B2GP-PLYP-D3(BJ)": -0.62, "CCSD(T)": -0.82}, {"member": "e⁻ + AlFCl → AlF + Cl⁻", "ωB97M-V": -0.87, "PBE0-D3(BJ)": -0.52, "r²SCAN-D4": -0.34, "B2GP-PLYP-D3(BJ)": -0.62, "CCSD(T)": -0.68}, {"member": "e⁻ + GaFCl → GaF + Cl⁻", "ωB97M-V": -1.79, "PBE0-D3(BJ)": -1.57, "r²SCAN-D4": -1.49, "B2GP-PLYP-D3(BJ)": -1.66, "CCSD(T)": -1.73}, {"member": "e⁻ + InFCl → InF + Cl⁻", "ωB97M-V": -1.85, "PBE0-D3(BJ)": -1.72, "r²SCAN-D4": -1.64, "B2GP-PLYP-D3(BJ)": -1.88, "CCSD(T)": -1.89}, {"member": "e⁻ + CFCl → CF + Cl⁻", "ωB97M-V": -0.12, "PBE0-D3(BJ)": -0.06, "r²SCAN-D4": -0.08, "B2GP-PLYP-D3(BJ)": -0.23, "CCSD(T)": -0.15}, {"member": "e⁻ + SiFCl → SiF + Cl⁻", "ωB97M-V": 1.16, "PBE0-D3(BJ)": 1.08, "r²SCAN-D4": 1.08, "B2GP-PLYP-D3(BJ)": 1.07, "CCSD(T)": 1.09}, {"member": "e⁻ + GeFCl → GeF + Cl⁻", "ωB97M-V": 0.64, "PBE0-D3(BJ)": 0.7, "r²SCAN-D4": 0.71, "B2GP-PLYP-D3(BJ)": 0.68, "CCSD(T)": 0.67}, {"member": "e⁻ + SnFCl → SnF + Cl⁻", "ωB97M-V": 0.44, "PBE0-D3(BJ)": 0.51, "r²SCAN-D4": 0.52, "B2GP-PLYP-D3(BJ)": 0.51, "CCSD(T)": 0.5}, {"member": "e⁻ + NFCl → NF + Cl⁻", "ωB97M-V": -1.53, "PBE0-D3(BJ)": -1.44, "r²SCAN-D4": -1.45, "B2GP-PLYP-D3(BJ)": -1.65, "CCSD(T)": -1.58}, {"member": "e⁻ + PFCl → PF + Cl⁻", "ωB97M-V": 0.01, "PBE0-D3(BJ)": 0.04, "r²SCAN-D4": 0.01, "B2GP-PLYP-D3(BJ)": -0.09, "CCSD(T)": -0.11}, {"member": "e⁻ + AsFCl → AsF + Cl⁻", "ωB97M-V": -0.26, "PBE0-D3(BJ)": -0.17, "r²SCAN-D4": -0.17, "B2GP-PLYP-D3(BJ)": -0.27, "CCSD(T)": -0.31}, {"member": "e⁻ + SbFCl → SbF + Cl⁻", "ωB97M-V": -0.24, "PBE0-D3(BJ)": -0.16, "r²SCAN-D4": -0.18, "B2GP-PLYP-D3(BJ)": -0.23, "CCSD(T)": -0.27}, {"member": "e⁻ + SFCl → SF + Cl⁻", "ωB97M-V": -0.73, "PBE0-D3(BJ)": -0.68, "r²SCAN-D4": -0.71, "B2GP-PLYP-D3(BJ)": -0.84, "CCSD(T)": -0.79}], "agreement": {"margin": 0.05, "all methods": {"on_each_member's_sign": {"agree": 26, "disagree": 1, "too_close_to_tell": 1}, "on_each_pair's_order": {"agree": 325, "disagree": 28, "too_close_to_tell": 25}}, "PBE0-D3(BJ) against ωB97M-V": {"on_each_member's_sign": {"agree": 26, "disagree": 1, "too_close_to_tell": 1}, "on_each_pair's_order": {"agree": 341, "disagree": 12, "too_close_to_tell": 25}, "mean_difference": 0.115, "mean_absolute_difference_as_percent_of_the_mean_size": 18.6, "mean_absolute_difference_in_changes_between_members_as_percent_of_their_mean_size": 16.9}, "r²SCAN-D4 against ωB97M-V": {"on_each_member's_sign": {"agree": 26, "disagree": 1, "too_close_to_tell": 1}, "on_each_pair's_order": {"agree": 334, "disagree": 17, "too_close_to_tell": 27}, "mean_difference": 0.155, "mean_absolute_difference_as_percent_of_the_mean_size": 24.1, "mean_absolute_difference_in_changes_between_members_as_percent_of_their_mean_size": 23.4}, "B2GP-PLYP-D3(BJ) against ωB97M-V": {"on_each_member's_sign": {"agree": 26, "disagree": 0, "too_close_to_tell": 2}, "on_each_pair's_order": {"agree": 343, "disagree": 7, "too_close_to_tell": 28}, "mean_difference": 0.035, "mean_absolute_difference_as_percent_of_the_mean_size": 15.7, "mean_absolute_difference_in_changes_between_members_as_percent_of_their_mean_size": 16.5}, "CCSD(T) against ωB97M-V": {"on_each_member's_sign": {"agree": 26, "disagree": 0, "too_close_to_tell": 2}, "on_each_pair's_order": {"agree": 347, "disagree": 5, "too_close_to_tell": 26}, "mean_difference": 0.0464, "mean_absolute_difference_as_percent_of_the_mean_size": 10.8, "mean_absolute_difference_in_changes_between_members_as_percent_of_their_mean_size": 11.5}}}, {"quantity": "the threshold at 0 K of dissociative ionisation, in eV", "methods_and_checks": ["A threshold is the least energy that an electron has to bring for the parts at rest, with no barrier or resonance calculated, and a negative one means that the step gives out energy. Single points in PySCF, in a triple-zeta basis with diffuse functions (quadruple zeta for CCSD(T)), on ωB97X-D3(BJ) structures, with a shared spin–orbit shift and, unless the value is vertical, zero-point energy. A member may never have been made. Each ion has the lowest form that any start reached. Other isomers weren't searched for, and may lie lower. The check that follows covers only the members that are marked as within it. On 16 measured thresholds of dissociative ionisation (of halomethanes, three hydrides and three carbonyls), ωB97M-V is off by a mean of 0.25 eV (2.1%), which passes the limit of 3% that was set beforehand, as do its trends."], "members": [{"member": "e⁻ + MgFCl → MgF⁺ + Cl + 2 e⁻", "ωB97M-V": 12.56, "PBE0-D3(BJ)": 12.57, "r²SCAN-D4": 12.57, "B2GP-PLYP-D3(BJ)": 12.55, "CCSD(T)": 12.53}, {"member": "e⁻ + TiFCl → TiF⁺ + Cl + 2 e⁻", "ωB97M-V": 11.79, "PBE0-D3(BJ)": 11.89, "r²SCAN-D4": 12.12, "B2GP-PLYP-D3(BJ)": 11.89, "CCSD(T)": 12.0}, {"member": "e⁻ + ZrFCl → ZrF⁺ + Cl + 2 e⁻", "ωB97M-V": 11.88, "PBE0-D3(BJ)": 11.94, "r²SCAN-D4": 12.0, "B2GP-PLYP-D3(BJ)": 11.91, "CCSD(T)": 11.9}, {"member": "e⁻ + HfFCl → HfF⁺ + Cl + 2 e⁻", "note": "In the reference determinant of CCSD(T), HfFCl is a mixture of spins (⟨S²⟩ is 0.48, against 0.00 for a pure singlet), which makes CCSD(T) less sure. In ωB97M-V, HfF⁺ is a mixture of spins (⟨S²⟩ is 0.38, against 0.00 for a pure singlet), and no energy is corrected for that.", "ωB97M-V": 12.17, "PBE0-D3(BJ)": 12.16, "r²SCAN-D4": 12.22, "B2GP-PLYP-D3(BJ)": 12.21, "CCSD(T)": 12.19}, {"member": "e⁻ + NbFCl → NbF⁺ + Cl + 2 e⁻", "note": "In B2GP-PLYP-D3(BJ), NbF⁺ slid away from the electronic state that it started in.", "ωB97M-V": 12.3, "PBE0-D3(BJ)": 12.43, "r²SCAN-D4": 12.5, "B2GP-PLYP-D3(BJ)": 12.49, "CCSD(T)": 12.58}, {"member": "e⁻ + TaFCl → TaF⁺ + Cl + 2 e⁻", "note": "The doublet of TaFCl lies too close to its quartet to be sure of its spin.", "ωB97M-V": 12.56, "PBE0-D3(BJ)": 12.62, "r²SCAN-D4": 12.73, "B2GP-PLYP-D3(BJ)": 12.62, "CCSD(T)": 12.57}, {"member": "e⁻ + MoFCl → MoF⁺ + Cl + 2 e⁻", "ωB97M-V": 11.96, "PBE0-D3(BJ)": 12.08, "r²SCAN-D4": 12.33, "B2GP-PLYP-D3(BJ)": 12.01, "CCSD(T)": 12.06}, {"member": "e⁻ + WFCl → WF⁺ + Cl + 2 e⁻", "note": "The methods disagree on the spin of WFCl: the quintet is lower in PBE0-D3(BJ) and r²SCAN-D4, by up to 0.44 eV. The relaxed WFCl is taken as the triplet in every method. The methods disagree on the spin of WFCl: the singlet is lower in r²SCAN-D4, by up to 0.13 eV. The relaxed WFCl is taken as the triplet in every method.", "ωB97M-V": 13.03, "PBE0-D3(BJ)": 12.66, "r²SCAN-D4": 12.57, "B2GP-PLYP-D3(BJ)": 12.93, "CCSD(T)": 12.82}, {"member": "e⁻ + RuFCl → RuF⁺ + Cl + 2 e⁻", "ωB97M-V": 12.43, "PBE0-D3(BJ)": 12.52, "r²SCAN-D4": 12.66, "B2GP-PLYP-D3(BJ)": 12.44, "CCSD(T)": 12.5}, {"member": "e⁻ + CoFCl → CoF⁺ + Cl + 2 e⁻", "ωB97M-V": 12.96, "PBE0-D3(BJ)": 13.0, "r²SCAN-D4": 13.12, "B2GP-PLYP-D3(BJ)": 12.93, "CCSD(T)": 13.01}, {"member": "e⁻ + RhFCl → RhF⁺ + Cl + 2 e⁻", "ωB97M-V": 12.59, "PBE0-D3(BJ)": 12.68, "r²SCAN-D4": 12.77, "B2GP-PLYP-D3(BJ)": 12.63, "CCSD(T)": 12.68}, {"member": "e⁻ + IrFCl → IrF⁺ + Cl + 2 e⁻", "ωB97M-V": 13.4, "PBE0-D3(BJ)": 13.49, "r²SCAN-D4": 13.76, "B2GP-PLYP-D3(BJ)": 13.48, "CCSD(T)": 13.49}, {"member": "e⁻ + NiFCl → NiF⁺ + Cl + 2 e⁻", "ωB97M-V": 13.35, "PBE0-D3(BJ)": 13.39, "r²SCAN-D4": 13.68, "B2GP-PLYP-D3(BJ)": 13.33, "CCSD(T)": 13.42}, {"member": "e⁻ + CuFCl → CuF⁺ + Cl + 2 e⁻", "note": "In r²SCAN-D4, CuFCl slid away from the electronic state that it started in.", "ωB97M-V": 13.25, "PBE0-D3(BJ)": 13.29, "r²SCAN-D4": 13.66, "B2GP-PLYP-D3(BJ)": 13.32, "CCSD(T)": 13.38}, {"member": "e⁻ + ZnFCl → ZnF⁺ + Cl + 2 e⁻", "ωB97M-V": 13.78, "PBE0-D3(BJ)": 13.81, "r²SCAN-D4": 14.01, "B2GP-PLYP-D3(BJ)": 13.73, "CCSD(T)": 13.78}, {"member": "e⁻ + BFCl → BF⁺ + Cl + 2 e⁻", "ωB97M-V": 13.84, "PBE0-D3(BJ)": 14.0, "r²SCAN-D4": 13.99, "B2GP-PLYP-D3(BJ)": 13.77, "CCSD(T)": 13.81}, {"member": "e⁻ + AlFCl → AlF⁺ + Cl + 2 e⁻", "ωB97M-V": 12.47, "PBE0-D3(BJ)": 12.59, "r²SCAN-D4": 12.63, "B2GP-PLYP-D3(BJ)": 12.46, "CCSD(T)": 12.51}, {"member": "e⁻ + GaFCl → GaF⁺ + Cl + 2 e⁻", "ωB97M-V": 12.42, "PBE0-D3(BJ)": 12.43, "r²SCAN-D4": 12.56, "B2GP-PLYP-D3(BJ)": 12.36, "CCSD(T)": 12.41}, {"member": "e⁻ + InFCl → InF⁺ + Cl + 2 e⁻", "ωB97M-V": 11.74, "PBE0-D3(BJ)": 11.71, "r²SCAN-D4": 11.81, "B2GP-PLYP-D3(BJ)": 11.69, "CCSD(T)": 11.71}, {"member": "e⁻ + CFCl → CF⁺ + Cl + 2 e⁻", "note": "It's within the check.", "ωB97M-V": 12.57, "PBE0-D3(BJ)": 12.85, "r²SCAN-D4": 12.94, "B2GP-PLYP-D3(BJ)": 12.51, "CCSD(T)": 12.44}, {"member": "e⁻ + SiFCl → SiF⁺ + Cl + 2 e⁻", "ωB97M-V": 11.9, "PBE0-D3(BJ)": 12.12, "r²SCAN-D4": 12.22, "B2GP-PLYP-D3(BJ)": 11.91, "CCSD(T)": 11.97}, {"member": "e⁻ + GeFCl → GeF⁺ + Cl + 2 e⁻", "ωB97M-V": 11.65, "PBE0-D3(BJ)": 11.79, "r²SCAN-D4": 11.92, "B2GP-PLYP-D3(BJ)": 11.66, "CCSD(T)": 11.68}, {"member": "e⁻ + SnFCl → SnF⁺ + Cl + 2 e⁻", "ωB97M-V": 11.26, "PBE0-D3(BJ)": 11.31, "r²SCAN-D4": 11.43, "B2GP-PLYP-D3(BJ)": 11.23, "CCSD(T)": 11.26}, {"member": "e⁻ + NFCl → NF⁺ + Cl + 2 e⁻", "ωB97M-V": 14.25, "PBE0-D3(BJ)": 14.46, "r²SCAN-D4": 14.58, "B2GP-PLYP-D3(BJ)": 14.16, "CCSD(T)": 14.14}, {"member": "e⁻ + AsFCl → AsF⁺ + Cl + 2 e⁻", "ωB97M-V": 12.56, "PBE0-D3(BJ)": 12.75, "r²SCAN-D4": 12.87, "B2GP-PLYP-D3(BJ)": 12.53, "CCSD(T)": 12.53}, {"member": "e⁻ + SbFCl → SbF⁺ + Cl + 2 e⁻", "ωB97M-V": 11.91, "PBE0-D3(BJ)": 12.03, "r²SCAN-D4": 12.13, "B2GP-PLYP-D3(BJ)": 11.85, "CCSD(T)": 11.86}, {"member": "e⁻ + SFCl → SF⁺ + Cl + 2 e⁻", "ωB97M-V": 13.0, "PBE0-D3(BJ)": 12.93, "r²SCAN-D4": 12.88, "B2GP-PLYP-D3(BJ)": 12.73, "CCSD(T)": 12.85}], "agreement": {"margin": 0.05, "all methods": {"on_each_member's_sign": {"agree": 27, "disagree": 0}, "on_each_pair's_order": {"agree": 294, "disagree": 28, "too_close_to_tell": 29}}, "PBE0-D3(BJ) against ωB97M-V": {"on_each_member's_sign": {"agree": 27, "disagree": 0}, "on_each_pair's_order": {"agree": 317, "disagree": 4, "too_close_to_tell": 30}, "mean_difference": 0.0711, "mean_absolute_difference_as_percent_of_the_mean_size": 0.8, "mean_absolute_difference_in_changes_between_members_as_percent_of_their_mean_size": 14.3}, "r²SCAN-D4 against ωB97M-V": {"on_each_member's_sign": {"agree": 27, "disagree": 0}, "on_each_pair's_order": {"agree": 309, "disagree": 13, "too_close_to_tell": 29}, "mean_difference": 0.188, "mean_absolute_difference_as_percent_of_the_mean_size": 1.8, "mean_absolute_difference_in_changes_between_members_as_percent_of_their_mean_size": 21.8}, "B2GP-PLYP-D3(BJ) against ωB97M-V": {"on_each_member's_sign": {"agree": 27, "disagree": 0}, "on_each_pair's_order": {"agree": 317, "disagree": 1, "too_close_to_tell": 33}, "mean_difference": -0.00926, "mean_absolute_difference_as_percent_of_the_mean_size": 0.5, "mean_absolute_difference_in_changes_between_members_as_percent_of_their_mean_size": 10.6}, "CCSD(T) against ωB97M-V": {"on_each_member's_sign": {"agree": 27, "disagree": 0}, "on_each_pair's_order": {"agree": 309, "disagree": 9, "too_close_to_tell": 33}, "mean_difference": 0.0185, "mean_absolute_difference_as_percent_of_the_mean_size": 0.6, "mean_absolute_difference_in_changes_between_members_as_percent_of_their_mean_size": 13.6}}}, {"quantity": "the threshold at 0 K of dissociative attachment, with the electron on what remains, in eV", "methods_and_checks": ["A threshold is the least energy that an electron has to bring for the parts at rest, with no barrier or resonance calculated, and a negative one means that the step gives out energy. Single points in PySCF, in a triple-zeta basis with diffuse functions (quadruple zeta for CCSD(T)), on ωB97X-D3(BJ) structures, with a shared spin–orbit shift and, unless the value is vertical, zero-point energy. A member may never have been made. Each ion has the lowest form that any start reached. Other isomers weren't searched for, and may lie lower. Thresholds of attachment aren't checked against measurements."], "members": [{"member": "e⁻ + MgFCl → MgF⁻ + Cl", "ωB97M-V": 3.38, "PBE0-D3(BJ)": 3.28, "r²SCAN-D4": 3.46, "B2GP-PLYP-D3(BJ)": 3.38, "CCSD(T)": 3.36}, {"member": "e⁻ + TiFCl → TiF⁻ + Cl", "ωB97M-V": 4.0, "PBE0-D3(BJ)": 4.08, "r²SCAN-D4": 4.26, "B2GP-PLYP-D3(BJ)": 4.08, "CCSD(T)": 3.99}, {"member": "e⁻ + ZrFCl → ZrF⁻ + Cl", "note": "In the reference determinant of B2GP-PLYP-D3(BJ), ZrF⁻ is a mixture of spins (⟨S²⟩ is 2.21, against 2.00 for a pure triplet), which makes B2GP-PLYP-D3(BJ) less sure.", "ωB97M-V": 4.33, "PBE0-D3(BJ)": 4.39, "r²SCAN-D4": 4.5, "B2GP-PLYP-D3(BJ)": 4.5, "CCSD(T)": 4.22}, {"member": "e⁻ + HfFCl → HfF⁻ + Cl", "note": "In the reference determinant of CCSD(T), HfFCl is a mixture of spins (⟨S²⟩ is 0.48, against 0.00 for a pure singlet), which makes CCSD(T) less sure.", "ωB97M-V": 5.03, "PBE0-D3(BJ)": 4.83, "r²SCAN-D4": 4.91, "B2GP-PLYP-D3(BJ)": 5.02, "CCSD(T)": 4.86}, {"member": "e⁻ + NbFCl → NbF⁻ + Cl", "note": "The methods disagree on the spin of NbF⁻: the sextet is lower in r²SCAN-D4, by up to 0.13 eV. The relaxed NbF⁻ is taken as the quartet in every method.", "ωB97M-V": 4.17, "PBE0-D3(BJ)": 4.32, "r²SCAN-D4": 4.4, "B2GP-PLYP-D3(BJ)": 4.34, "CCSD(T)": 4.14}, {"member": "e⁻ + TaFCl → TaF⁻ + Cl", "note": "The doublet of TaFCl lies too close to its quartet to be sure of its spin.", "ωB97M-V": 4.27, "PBE0-D3(BJ)": 4.47, "r²SCAN-D4": 4.61, "B2GP-PLYP-D3(BJ)": 4.5, "CCSD(T)": 4.28}, {"member": "e⁻ + MoFCl → MoF⁻ + Cl", "note": "The methods disagree on the spin of MoF⁻: the septet is lower in r²SCAN-D4, by up to 0.07 eV. The relaxed MoF⁻ is taken as the quintet in every method.", "ωB97M-V": 3.22, "PBE0-D3(BJ)": 3.39, "r²SCAN-D4": 3.46, "B2GP-PLYP-D3(BJ)": 3.31, "CCSD(T)": 3.11}, {"member": "e⁻ + WFCl → WF⁻ + Cl", "note": "The methods disagree on the spin of WFCl: the quintet is lower in PBE0-D3(BJ) and r²SCAN-D4, by up to 0.44 eV. The relaxed WFCl is taken as the triplet in every method. The methods disagree on the spin of WFCl: the singlet is lower in r²SCAN-D4, by up to 0.13 eV. The relaxed WFCl is taken as the triplet in every method.", "ωB97M-V": 3.7, "PBE0-D3(BJ)": 3.53, "r²SCAN-D4": 3.5, "B2GP-PLYP-D3(BJ)": 3.76, "CCSD(T)": 3.48}, {"member": "e⁻ + RuFCl → RuF⁻ + Cl", "ωB97M-V": 2.98, "PBE0-D3(BJ)": 3.06, "r²SCAN-D4": 3.05, "B2GP-PLYP-D3(BJ)": 2.91, "CCSD(T)": 2.8}, {"member": "e⁻ + CoFCl → CoF⁻ + Cl", "ωB97M-V": 2.84, "PBE0-D3(BJ)": 2.89, "r²SCAN-D4": 2.79, "B2GP-PLYP-D3(BJ)": 2.88, "CCSD(T)": 2.85}, {"member": "e⁻ + RhFCl → RhF⁻ + Cl", "note": "The methods disagree on the spin of RhF⁻: the doublet is lower in ωB97M-V, by up to 0.05 eV. The relaxed RhF⁻ is taken as the quartet in every method. In r²SCAN-D4, RhF⁻ slid away from the electronic state that it started in.", "ωB97M-V": 2.34, "PBE0-D3(BJ)": 2.34, "r²SCAN-D4": 2.33, "B2GP-PLYP-D3(BJ)": 2.2, "CCSD(T)": 2.22}, {"member": "e⁻ + IrFCl → IrF⁻ + Cl", "ωB97M-V": 2.45, "PBE0-D3(BJ)": 2.42, "r²SCAN-D4": 2.49, "B2GP-PLYP-D3(BJ)": 2.3, "CCSD(T)": 2.21}, {"member": "e⁻ + NiFCl → NiF⁻ + Cl", "note": "The methods disagree on the spin of NiF⁻: the singlet is lower in B2GP-PLYP-D3(BJ), by up to 0.20 eV. The relaxed NiF⁻ is taken as the triplet in every method. In ωB97M-V and CCSD(T), NiF⁻ slid away from the electronic state that it started in.", "ωB97M-V": 2.7, "PBE0-D3(BJ)": 2.76, "r²SCAN-D4": 2.88, "B2GP-PLYP-D3(BJ)": 2.76, "CCSD(T)": 2.79}, {"member": "e⁻ + CuFCl → CuF⁻ + Cl", "note": "In r²SCAN-D4, CuFCl slid away from the electronic state that it started in.", "ωB97M-V": 1.7, "PBE0-D3(BJ)": 1.7, "r²SCAN-D4": 1.87, "B2GP-PLYP-D3(BJ)": 1.11, "CCSD(T)": 1.61}, {"member": "e⁻ + ZnFCl → ZnF⁻ + Cl", "ωB97M-V": 2.42, "PBE0-D3(BJ)": 2.43, "r²SCAN-D4": 2.47, "B2GP-PLYP-D3(BJ)": 2.39, "CCSD(T)": 2.5}, {"member": "e⁻ + InFCl → InF⁻ + Cl", "ωB97M-V": 1.55, "PBE0-D3(BJ)": 1.51, "r²SCAN-D4": 1.59, "B2GP-PLYP-D3(BJ)": 1.46, "CCSD(T)": 1.43}, {"member": "e⁻ + CFCl → CF⁻ + Cl", "ωB97M-V": 3.01, "PBE0-D3(BJ)": 2.88, "r²SCAN-D4": 2.8, "B2GP-PLYP-D3(BJ)": 2.83, "CCSD(T)": 2.95}, {"member": "e⁻ + SiFCl → SiF⁻ + Cl", "ωB97M-V": 4.0, "PBE0-D3(BJ)": 3.65, "r²SCAN-D4": 3.62, "B2GP-PLYP-D3(BJ)": 3.81, "CCSD(T)": 3.79}, {"member": "e⁻ + GeFCl → GeF⁻ + Cl", "ωB97M-V": 3.32, "PBE0-D3(BJ)": 3.18, "r²SCAN-D4": 3.16, "B2GP-PLYP-D3(BJ)": 3.27, "CCSD(T)": 3.22}, {"member": "e⁻ + SnFCl → SnF⁻ + Cl", "ωB97M-V": 2.98, "PBE0-D3(BJ)": 2.87, "r²SCAN-D4": 2.87, "B2GP-PLYP-D3(BJ)": 2.97, "CCSD(T)": 2.9}, {"member": "e⁻ + NFCl → NF⁻ + Cl", "ωB97M-V": 1.8, "PBE0-D3(BJ)": 1.99, "r²SCAN-D4": 2.03, "B2GP-PLYP-D3(BJ)": 1.7, "CCSD(T)": 1.74}, {"member": "e⁻ + AsFCl → AsF⁻ + Cl", "ωB97M-V": 2.3, "PBE0-D3(BJ)": 2.37, "r²SCAN-D4": 2.42, "B2GP-PLYP-D3(BJ)": 2.29, "CCSD(T)": 2.23}, {"member": "e⁻ + SbFCl → SbF⁻ + Cl", "ωB97M-V": 2.03, "PBE0-D3(BJ)": 2.09, "r²SCAN-D4": 2.16, "B2GP-PLYP-D3(BJ)": 2.06, "CCSD(T)": 1.99}, {"member": "e⁻ + SFCl → SF⁻ + Cl", "ωB97M-V": 0.61, "PBE0-D3(BJ)": 0.71, "r²SCAN-D4": 0.73, "B2GP-PLYP-D3(BJ)": 0.51, "CCSD(T)": 0.5}], "agreement": {"margin": 0.05, "all methods": {"on_each_member's_sign": {"agree": 24, "disagree": 0}, "on_each_pair's_order": {"agree": 253, "disagree": 8, "too_close_to_tell": 15}}, "PBE0-D3(BJ) against ωB97M-V": {"on_each_member's_sign": {"agree": 24, "disagree": 0}, "on_each_pair's_order": {"agree": 264, "disagree": 3, "too_close_to_tell": 9}, "mean_difference": 0.000417, "mean_absolute_difference_as_percent_of_the_mean_size": 3.6, "mean_absolute_difference_in_changes_between_members_as_percent_of_their_mean_size": 12.7}, "r²SCAN-D4 against ωB97M-V": {"on_each_member's_sign": {"agree": 24, "disagree": 0}, "on_each_pair's_order": {"agree": 260, "disagree": 4, "too_close_to_tell": 12}, "mean_difference": 0.0513, "mean_absolute_difference_as_percent_of_the_mean_size": 5.2, "mean_absolute_difference_in_changes_between_members_as_percent_of_their_mean_size": 16.7}, "B2GP-PLYP-D3(BJ) against ωB97M-V": {"on_each_member's_sign": {"agree": 24, "disagree": 0}, "on_each_pair's_order": {"agree": 263, "disagree": 1, "too_close_to_tell": 12}, "mean_difference": -0.0329, "mean_absolute_difference_as_percent_of_the_mean_size": 3.7, "mean_absolute_difference_in_changes_between_members_as_percent_of_their_mean_size": 13.9}, "CCSD(T) against ωB97M-V": {"on_each_member's_sign": {"agree": 24, "disagree": 0}, "on_each_pair's_order": {"agree": 264, "disagree": 1, "too_close_to_tell": 11}, "mean_difference": -0.0817, "mean_absolute_difference_as_percent_of_the_mean_size": 3.3, "mean_absolute_difference_in_changes_between_members_as_percent_of_their_mean_size": 8.2}}}]}